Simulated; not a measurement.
{"formula": "Ba3Zn5", "space_group": "C2/m", "property": "relaxed structure and formation energy", "method": {"name": "r²SCAN", "program": "dft", "known_error": "On alloys and other crystals with few anions or none in our tests, it missed measured formation enthalpies by 0.05 eV per atom and volumes by 1.5% on average. Its competing phases and elements may have used any of our builds. Put on one zero, their energies agreed within 0.13 meV per atom in nine of ten, but about one magnetic run in fifty ended in another state."}, "notes": ["A learned potential took the relaxation's first steps, and DFT finished it. No distortion of lower symmetry was looked for, except any that an order of spins or orbitals brings, so the crystal may be unstable against one.", "The hull is built from a list of measured and predicted phases of these elements, in the same method. Most of those were relaxed by a learned potential and then loosely by DFT, which in a few left the potential's cell as it was.", "The states at the Fermi level are averaged over about 0.1 eV.", "A label such as Ba1 counts that element's sites, in the structure's order.", "The formation energy is relative to bcc Ba and hcp Zn.", "Our list of phases has no other structure of this formula, so none was compared."], "values": {"formation_energy_eV_per_atom": -0.138, "energy_above_hull_meV_per_atom": 82, "cohesive_energy_eV_per_atom": 1.82, "band_gap_eV": 0.0, "states_at_fermi_level_per_eV_per_atom": 0.57, "unenhanced_sommerfeld_coefficient_mJ_per_K2_per_mol_of_atoms": 1.34, "density_g_per_cm3": 5.38, "volume_Å3_per_atom": 28.48, "magnetic_order": "none", "dimensions_of_bonding": 3, "is_polar": false, "nearest_neighbours_Å": {"Zn–Zn": 2.49, "Ba–Zn": 3.28, "Ba–Ba": 3.46}, "neighbours": {"Ba1": "10 Zn at 3.46 to 3.77 Å and 4 Ba (2 at 3.93 and 2 at 4.19 Å)", "Ba2": "6 Ba (2 at 3.46, 2 at 4.19 and 2 at 4.25 Å) and 8 Zn at 3.51 to 4.07 Å", "Ba3": "11 Zn at 3.28 to 4.05 Å and 5 Ba (1 at 3.56, 2 at 3.93 and 2 at 4.25 Å)", "Zn1": "5 Zn (2 at 2.62, 2 at 2.71 and 1 at 2.72 Å) and 5 Ba at 3.28 to 4.05 Å [2 more Zn at 3.42 Å]", "Zn2": "3 Zn (1 at 2.49, 1 at 2.58 and 1 at 2.71 Å) and 6 Ba at 3.35 to 4.07 Å [2 more Zn at 3.42 to 3.88 Å]", "Zn3": "4 Zn at 2.57 to 2.72 Å and 6 Ba at 3.47 to 3.81 Å [1 more Zn at 3.74 Å]"}, "lowest_mixture_of_other_formulas": [{"formula": "Ba2Zn3", "space_group": "Immm", "share_of_atoms": 0.893, "formation_energy_eV_per_atom": -0.215, "structure_is_from": "Alexandria"}, {"formula": "BaZn5", "space_group": "Cmcm", "share_of_atoms": 0.107, "formation_energy_eV_per_atom": -0.26, "structure_is_from": "the Materials Project"}], "energy_above_that_mixture_meV_per_atom": 82}, "structure": {"cell": {"a": 6.749, "b": 16.961, "c": 8.106, "beta": 100.8}, "sites": [["Ba", "4g", 0, 0.1641, 0], ["Ba", "4h", 0, 0.2273, 0.5], ["Ba", "4i", 0.1509, 0, 0.705], ["Zn", "4i", 0.3625, 0, 0.1034], ["Zn", "8j", 0.0259, 0.3541, 0.1564], ["Zn", "8j", 0.1515, 0.4199, 0.623]], "relaxed_in": "r²SCAN", "before_relaxation": {"source": "a calculated one from the Alexandria database", "space_group": "C2/m", "cell": {"a": 6.832, "b": 17.157, "c": 8.209, "beta": 102.12}, "sites": [["Ba", "4g", 0, 0.1636, 0], ["Ba", "4h", 0, 0.2237, 0.5], ["Ba", "4i", 0.1599, 0, 0.7065], ["Zn", "4i", 0.3533, 0, 0.1059], ["Zn", "8j", 0.0288, 0.351, 0.1608], ["Zn", "8j", 0.16, 0.4177, 0.6209]]}}, "notes_on_the_results": {"notes": ["No lower state came from starting with parallel or opposed spins."]}, "run_times": {"relaxation_and_ground_state": ["The learned potential PET-MAD, first guess at the structure, which DFT may not use (16 atoms): 11 s on 4 vCPUs (Intel Xeon).", "r²SCAN single point (16 atoms, 24 k-points, spin-polarised): 96 s on 4 vCPUs (Intel Xeon).", "r²SCAN single point, 12 runs: from 9 s (16 atoms, 81 k-points, light settings) to 63 s (16 atoms, 81 k-points, spin-polarised, light settings) on 16 vCPUs (Intel Xeon), summing to 5.8 min.", "r²SCAN relaxation (16 atoms, 96 k-points, 6 steps): 41 s on 16 vCPUs (Intel Xeon).", "r²SCAN single point with band energies (16 atoms, 108 k-points, bands at 145 k-points): 36 s on 16 vCPUs (Intel Xeon).", "Together these used 2.0 vCPU-hours."]}}